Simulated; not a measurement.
{"formula": "AgInF5", "space_group": "Immm", "property": "band gap", "method": {"name": "HSE06, without phonons or spin–orbit coupling", "program": "dft", "known_error": "We have no test on such magnets, and in our tests on 44 magnetic insulators of 3d metals HSE06 missed the measured gap by 0.7 eV on average."}, "notes": ["Whether the gap is direct is judged in the zone of the magnetic cell, which is twice as large as the crystal's primitive cell and folds its bands.", "HSE06 with spin–orbit coupling isn't set up here for magnets.", "Spin–orbit coupling, which is left out, may change this gap.", "The remaining notes are on the crystal's structure and ground state.", "r²SCAN can choose the wrong magnetic order, or give one to a crystal that really has none."], "values": {"band_gap_eV": 2.67, "gap_type": "direct", "least_direct_gap_eV": 2.67, "band_gap_with_spin_orbit_eV": null, "sizes_of_the_largest_moments_within_atomic_spheres_μB": {"Ag": 0.63}}, "structure": {"cell": {"a": 4.082, "b": 6.689, "c": 8.209}, "sites": [["Ag", "2a", 0, 0, 0], ["In", "2c", 0.5, 0.5, 0], ["F", "2d", 0.5, 0, 0.5], ["F", "4h", 0, 0.307, 0.5], ["F", "4i", 0, 0, 0.2462]], "relaxed_in": "r²SCAN", "starting_structure": "a calculated one from the Alexandria database"}, "ground_state": {"method": "r²SCAN", "program": "dft", "energy_above_hull_meV_per_atom": 74, "band_gap_eV": 0.92, "magnetic_order": "antiferromagnetic"}, "run_times": {"this_property": ["HSE06 single point with band energies (14 atoms, 36 k-points, bands at 4 k-points, spin-polarised): 23 s on 16 vCPUs (AMD EPYC)."]}}